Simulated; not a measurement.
{"material": "amorphous Sc₁O₁.₂₉N₀.₁₄ on GaN", "family": "amorphous insulators on GaN and silicon carbide", "design": {"channel": "GaN", "host": "Sc", "guest": null, "share": 0.1, "nitrogen": 0.1}, "what": "one cell of amorphous Sc₁O₁.₂₉N₀.₁₄", "formula": "Sc44N6O57", "method": "Quenched from the melt with the learned potential PET-MAD, which also gave the vibrations, and relaxed with its cell in r²SCAN (our DFT code). The gap with vibrations is from one snapshot, so its difference from the gap at rest is noisy. A gap is at Γ. It passes over one filled level for every 20 anions, and up to as many empty ones that are spread over fewer than ten atoms. Our DFT code is version 0.2.0, and VASP is version 6.6.1, in our patched build r10. PET-MAD gives forces in two ways, as the gradient of its energy and by a quicker direct prediction, which needn't agree with it. This cell was quenched with the gradient, and the glasses in the method's own check against measurements with the direct forces. The optical permittivity is from r²SCAN in VASP.", "check_against_measurements": {"summary": "Barriers for holes were compared with 18 photoemission values from three groups, mostly of simple oxides on GaN. A change of insulator within one group's values was 0.63 eV off, against 1.03 eV for predicting no change, but among the metal oxides alone it was hardly better than predicting no change. Barriers for electrons failed the same check (1.6 eV off, no better than no change), and oxynitrides, the interface's own dipole and the other properties are unchecked.", "properties": {"barrier for holes": {"bar": "missed, with an error in a change of 0.63 eV, where 0.5 was allowed and predicting no change gives 1.03", "least_change_taken_as_resolved": "0.65 eV"}}, "failed": {"barrier for electrons": "an error in a change of 1.63 eV, against a bar of 0.50 and 1.60 for predicting no change"}}, "known_limit": "Against 12 measured cases on GaN and SiC, ten of this method's conduction edges were within about 0.8 eV, as often high as low. MgO's was about 3 eV too low, and that of an oxide of Al and Ti 1.5 eV too high. So a change in the barrier for electrons between insulators was no better than predicting none.", "caveats": ["By our own rule, a cell is partly crystallised if its cations' strongest Bragg peak is over half a perfect crystal's. Glassy ones have 0.15 to 0.4 of it, and some lie between.", "The hybrid's gaps of these glasses can miss those of real films by about 2 eV either way. Silica's is 9.9 eV against a measured 8.9 (Afanas'ev and Stesmans, 2000), and MgO's barriers on GaN are 2.3 eV for holes and 0.1 for electrons, against a measured 1.2 and 2.8 (Supardan and colleagues, 2019)."], "quench_ps": 13.8, "partly_crystallised": false, "density_g_cm3": 3.693, "optical_permittivity_zz": 4.531, "gap_ev": {"r2scan": 3.494, "hse06": 4.542, "dielectric_dependent_pbe0": 5.037, "dielectric_dependent_pbe0_with_vibrations": 4.924}, "cations": {"Sc": {"anions_around": 5.818, "median_bond_angstrom": 2.121}}, "largest_force_left_ev_angstrom": 0.049, "structure_from_learned_potential": {"lattice_angstrom": [[11.05, 0.0, 0.0], [0.0, 11.05, 0.0], [0.0, 0.0, 11.05]], "sites_fractional": [["O", 0.2039, 0.5129, 0.5808], ["O", 0.9151, 0.3186, 0.4181], ["O", 0.7162, 0.7277, 0.1245], ["Sc", 0.2727, 0.3408, 0.5532], ["O", 0.5625, 0.948, 0.4807], ["O", 0.6613, 0.981, 0.21], ["Sc", 0.222, 0.1785, 0.3044], ["Sc", 0.9904, 0.809, 0.661], ["Sc", 0.6293, 0.0763, 0.8533], ["O", 0.1741, 0.8167, 0.5846], ["Sc", 0.9436, 0.3851, 0.2513], ["O", 0.8781, 0.2179, 0.6544], ["N", 0.3037, 0.3428, 0.37], ["Sc", 0.0184, 0.288, 0.7555], ["Sc", 0.4581, 0.1847, 0.0642], ["O", 0.303, 0.95, 0.8618], ["Sc", 0.7422, 0.1391, 0.2644], ["Sc", 0.2377, 0.4944, 0.7655], ["O", 0.2853, 0.5916, 0.164], ["O", 0.2098, 0.8099, 0.0847], ["Sc", 0.9698, 0.1541, 0.5], ["Sc", 0.6473, 0.5892, 0.0156], ["Sc", 0.6626, 0.5408, 0.3102], ["O", 0.8396, 0.4856, 0.5703], ["O", 0.8848, 0.8875, 0.8419], ["O", 0.1618, 0.822, 0.3425], ["Sc", 0.0143, 0.8471, 0.9579], ["O", 0.0769, 0.1166, 0.7782], ["O", 0.4485, 0.0022, 0.0898], ["N", 0.3605, 0.3308, 0.1299], ["Sc", 0.1712, 0.6682, 0.4741], ["O", 0.9415, 0.9823, 0.5923], ["O", 0.4468, 0.2752, 0.5683], ["O", 0.5463, 0.1821, 0.2387], ["Sc", 0.4598, 0.0878, 0.5742], ["O", 0.5915, 0.2356, 0.9505], ["Sc", 0.4869, 0.3269, 0.7679], ["N", 0.7947, 0.7762, 0.6299], ["O", 0.8406, 0.5548, 0.2963], ["Sc", 0.7589, 0.3078, 0.9744], ["O", 0.0951, 0.2863, 0.5725], ["O", 0.0993, 0.0697, 0.3995], ["O", 0.6733, 0.6463, 0.8356], ["Sc", 0.4779, 0.6363, 0.8086], ["Sc", 0.8971, 0.0582, 0.7623], ["Sc", 0.76, 0.3121, 0.5328], ["Sc", 0.0747, 0.9419, 0.2265], ["O", 0.4798, 0.1338, 0.7597], ["O", 0.0342, 0.4997, 0.1326], ["O", 0.2398, 0.0249, 0.2108], ["Sc", 0.1932, 0.6513, 0.0002], ["O", 0.9988, 0.6616, 0.5433], ["Sc", 0.8187, 0.6689, 0.4876], ["Sc", 0.2, 0.4458, 0.2501], ["O", 0.5545, 0.4924, 0.1724], ["O", 0.2791, 0.3086, 0.7557], ["O", 0.0694, 0.0078, 0.038], ["Sc", 0.3081, 0.7532, 0.2476], ["N", 0.0976, 0.2705, 0.1945], ["O", 0.4579, 0.7676, 0.6786], ["O", 0.714, 0.0081, 0.709], ["O", 0.8237, 0.2678, 0.1512], ["Sc", 0.9655, 0.1554, 0.0742], ["Sc", 0.4072, 0.493, 0.0562], ["O", 0.1047, 0.8082, 0.8081], ["O", 0.3611, 0.0676, 0.4098], ["O", 0.0879, 0.5129, 0.371], ["O", 0.5181, 0.4696, 0.9115], ["Sc", 0.9814, 0.4757, 0.9397], ["O", 0.0548, 0.4695, 0.7651], ["Sc", 0.9053, 0.6316, 0.1377], ["Sc", 0.2661, 0.1143, 0.7865], ["O", 0.3001, 0.0174, 0.6301], ["O", 0.2945, 0.1588, 0.9695], ["Sc", 0.758, 0.9429, 0.5313], ["O", 0.8104, 0.8302, 0.3901], ["N", 0.6171, 0.6213, 0.4691], ["O", 0.4205, 0.4974, 0.6915], ["Sc", 0.5014, 0.7617, 0.4976], ["Sc", 0.4886, 0.0016, 0.2906], ["O", 0.7726, 0.1266, 0.4442], ["O", 0.0081, 0.6579, 0.9699], ["Sc", 0.0192, 0.461, 0.5325], ["O", 0.3479, 0.6936, 0.4221], ["Sc", 0.7224, 0.8239, 0.7889], ["O", 0.0262, 0.2933, 0.9532], ["O", 0.8192, 0.1413, 0.9208], ["O", 0.959, 0.8084, 0.1503], ["O", 0.6216, 0.913, 0.9219], ["O", 0.2269, 0.4704, 0.959], ["Sc", 0.7584, 0.5097, 0.7305], ["Sc", 0.2776, 0.8272, 0.7398], ["Sc", 0.8021, 0.872, 0.2218], ["Sc", 0.2188, 0.9567, 0.4736], ["O", 0.4879, 0.6897, 0.005], ["Sc", 0.4699, 0.3394, 0.2875], ["O", 0.6268, 0.3803, 0.3976], ["Sc", 0.2694, 0.9808, 0.0344], ["O", 0.8448, 0.3944, 0.8371], ["O", 0.8063, 0.4995, 0.0366], ["O", 0.4709, 0.8252, 0.2523], ["Sc", 0.5334, 0.4629, 0.5466], ["Sc", 0.1986, 0.2994, 0.0269], ["O", 0.9005, 0.04, 0.2176], ["Sc", 0.5564, 0.8464, 0.0777], ["N", 0.6424, 0.3836, 0.6695], ["O", 0.295, 0.6604, 0.8394]]}, "structure_after_r2scan": {"lattice_angstrom": [[11.047, -0.019, -0.154], [-0.019, 10.943, 0.049], [-0.154, 0.049, 11.064]], "sites_fractional": [["O", 0.2071, 0.5143, 0.5756], ["O", 0.9184, 0.3141, 0.4218], ["O", 0.7094, 0.7208, 0.129], ["Sc", 0.2762, 0.3403, 0.5503], ["O", 0.5682, 0.9501, 0.479], ["O", 0.6567, 0.9793, 0.2104], ["Sc", 0.2284, 0.1709, 0.3064], ["Sc", 0.9891, 0.8082, 0.6693], ["Sc", 0.6339, 0.0759, 0.8555], ["O", 0.1611, 0.8221, 0.5912], ["Sc", 0.9402, 0.3884, 0.2587], ["O", 0.8828, 0.2173, 0.6541], ["N", 0.3049, 0.3393, 0.3696], ["Sc", 0.022, 0.2864, 0.7583], ["Sc", 0.4598, 0.1909, 0.0581], ["O", 0.3025, 0.9476, 0.8664], ["Sc", 0.7401, 0.1383, 0.2634], ["Sc", 0.2426, 0.4904, 0.7602], ["O", 0.2986, 0.5909, 0.1972], ["O", 0.2083, 0.804, 0.0739], ["Sc", 0.9773, 0.1493, 0.5019], ["Sc", 0.6433, 0.5829, 0.016], ["Sc", 0.6592, 0.5456, 0.3068], ["O", 0.8399, 0.4826, 0.5674], ["O", 0.8866, 0.883, 0.8341], ["O", 0.1344, 0.8033, 0.3375], ["Sc", 0.0056, 0.8522, 0.9664], ["O", 0.079, 0.1124, 0.7813], ["O", 0.4472, 0.0073, 0.0853], ["N", 0.3579, 0.3355, 0.1271], ["Sc", 0.1607, 0.6738, 0.4751], ["O", 0.9383, 0.9805, 0.5953], ["O", 0.4484, 0.2727, 0.5727], ["O", 0.5452, 0.1834, 0.2328], ["Sc", 0.4673, 0.0868, 0.5776], ["O", 0.5953, 0.2408, 0.9468], ["Sc", 0.4918, 0.3273, 0.7705], ["N", 0.7906, 0.7693, 0.6305], ["O", 0.839, 0.5527, 0.2952], ["Sc", 0.7656, 0.307, 0.9709], ["O", 0.1013, 0.2811, 0.5758], ["O", 0.1057, 0.062, 0.4004], ["O", 0.6732, 0.6411, 0.8361], ["Sc", 0.4822, 0.632, 0.8031], ["Sc", 0.895, 0.0586, 0.7619], ["Sc", 0.7629, 0.3085, 0.5324], ["Sc", 0.065, 0.9411, 0.2369], ["O", 0.4784, 0.1323, 0.7649], ["O", 0.0296, 0.4938, 0.1355], ["O", 0.253, 0.9913, 0.2292], ["Sc", 0.186, 0.6774, 0.9508], ["O", 0.9977, 0.6592, 0.5479], ["Sc", 0.8181, 0.6664, 0.4873], ["Sc", 0.1974, 0.4476, 0.2513], ["O", 0.5543, 0.491, 0.1683], ["O", 0.2824, 0.3079, 0.7603], ["O", 0.0708, 0.0086, 0.0505], ["Sc", 0.2962, 0.7659, 0.2434], ["N", 0.1011, 0.2601, 0.1927], ["O", 0.4782, 0.7812, 0.6878], ["O", 0.7093, 0.0076, 0.7061], ["O", 0.8252, 0.2672, 0.1514], ["Sc", 0.972, 0.1608, 0.0861], ["Sc", 0.3978, 0.5083, 0.0611], ["O", 0.1112, 0.8, 0.8235], ["O", 0.3696, 0.0737, 0.4133], ["O", 0.0821, 0.5056, 0.3724], ["O", 0.5033, 0.4693, 0.9116], ["Sc", 0.9864, 0.477, 0.941], ["O", 0.0596, 0.4701, 0.7607], ["Sc", 0.9036, 0.6296, 0.1348], ["Sc", 0.2704, 0.1129, 0.7863], ["O", 0.308, 0.009, 0.6297], ["O", 0.2901, 0.1595, 0.9707], ["Sc", 0.7589, 0.9446, 0.529], ["O", 0.8095, 0.8287, 0.3918], ["N", 0.6093, 0.6204, 0.4653], ["O", 0.4242, 0.4957, 0.6824], ["Sc", 0.509, 0.7723, 0.5072], ["Sc", 0.4823, 0.9994, 0.2851], ["O", 0.7738, 0.1252, 0.4443], ["O", 0.9978, 0.6602, 0.9687], ["Sc", 0.0205, 0.4571, 0.5354], ["O", 0.3365, 0.7702, 0.4411], ["Sc", 0.7143, 0.8217, 0.785], ["O", 0.0264, 0.2921, 0.9539], ["O", 0.8177, 0.1388, 0.9155], ["O", 0.9498, 0.8114, 0.1456], ["O", 0.6303, 0.912, 0.926], ["O", 0.2173, 0.488, 0.96], ["Sc", 0.7634, 0.5121, 0.7277], ["Sc", 0.2879, 0.8356, 0.7316], ["Sc", 0.7953, 0.8687, 0.2228], ["Sc", 0.236, 0.94, 0.4664], ["O", 0.4825, 0.6886, 0.9983], ["Sc", 0.4711, 0.3404, 0.2835], ["O", 0.6275, 0.379, 0.3958], ["Sc", 0.2651, 0.9828, 0.0382], ["O", 0.8519, 0.3962, 0.8347], ["O", 0.8046, 0.497, 0.0333], ["O", 0.4674, 0.8219, 0.2409], ["Sc", 0.5363, 0.4574, 0.5435], ["Sc", 0.2, 0.3042, 0.025], ["O", 0.8963, 0.0385, 0.2232], ["Sc", 0.551, 0.8448, 0.0751], ["N", 0.6473, 0.3814, 0.6719], ["O", 0.301, 0.662, 0.812]]}, "run_times": ["r²SCAN and HSE06 on the channel's crystal in our DFT code (4 atoms): 11 s on 16 vCPUs (Intel Xeon).", "melt and quench of the insulator on the channel with PET-MAD, 10 runs (291 atoms): 1,000 to 2,315 s each on 16 vCPUs (AMD EPYC, Intel Xeon).", "r²SCAN relaxation of the stack in our DFT code, 10 runs (381 atoms): 334 to 837 s each on 16 vCPUs (AMD EPYC, Intel Xeon).", "melt, quench and vibrations of the glass with PET-MAD, on its energy's gradient, 6 runs (107 atoms): 2,991 to 4,789 s each on 4 vCPUs (AMD EPYC).", "r²SCAN relaxation of the glass in our DFT code, 6 runs (107 atoms): 149 to 299 s each on 16 vCPUs (AMD EPYC, Intel Xeon).", "levels of the glass in our DFT code, once with HSE06 and twice with dielectric-dependent PBE0, 6 runs (107 atoms): 268 to 497 s each on 16 vCPUs (AMD EPYC, Intel Xeon)."]}